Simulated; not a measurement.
{"fragment": "SiBr3Cl", "formula": "SiBr3Cl", "face": "C49-TiSi₂(021)", "about": "Part of a network of reactions for the thermal atomic layer deposition of TiSi2 on itself. The slab was cut from the crystal at rev-vdW-DF2's lattice (a = 3.537, b = 13.585, c = 3.572 Å), and is 8.6 Å thick, with its lowest 56% of atoms held and Si outermost. In rev-vdW-DF2 it had the lowest surface energy, by only 0.1%, of 34 endings of 9 low-index faces that aren't polar, each in its smallest cell, at chemical potentials midway between those of the film's equilibria with its two neighbouring solids. In rev-vdW-DF2's tests of this slab with Cl, CO and an adatom, a finer k-mesh than the energies' moved an energy of adsorption by up to 0.010 eV (0.7%), a wider cell (where the site was the same) by 0.01 eV (0.8%), and more held layers by 0.04 eV (3.3%), where the percentages are of those energies' mean size. By rev-vdW-DF2's static energies this ending would take up more Si even at the film's Si-poor limit, so a lone fragment here binds to a face that would probably be partly covered. The solid TiSi2 of a cycle's reactions is the usual form, against which this one's static energy is -0.015 eV an atom in rev-vdW-DF2. The film is taken to be this form of the crystal, though it may grow in another, or be amorphous.", "method": "Plane-wave PAW DFT. rev-vdW-DF2 made the structures and vibrations, from starts that learned potentials proposed, and r²SCAN+rVV10, optB88-vdW and RPBE are single points on those structures. optB88-vdW is close kin to rev-vdW-DF2, so their agreement shows little, and RPBE has no dispersion, so it binds large fragments too weakly. A star marks what is adsorbed. Each fragment is alone in its cell on a clean face, where a film that grows is crowded and rough. Energies are electronic, with no zero-point energy unless they say so. The slab is Ti30Si60, with its lowest 50 atoms held, in a cell of 1.36 nm² by 27.5 Å, with a dipole correction. Its k-mesh is 2×2 shifted for structures and 3×3 for energies, which are extrapolated from a Gaussian smearing of 0.2 eV. Each energy had a search for lower electronic states. rev-vdW-DF2's also tested for a magnet, and the other methods have spin only where it found one. Free molecules and solids were relaxed in rev-vdW-DF2 too, in cells and meshes of their own, and each method has one cutoff for them and the slab. Atoms count as bonded within 1.22 times the sum of their covalent radii plus 0.1 Å, and hollows of different stacking aren't told apart. Wavenumbers are with the slab held still, so by the reduced mass the stretch of a bond to one of its atoms is too low, by up to about half where that atom is much the lighter.", "search": "The learned potential PET-MAD relaxed 112 starts, which were made by bringing the free molecule down onto the face, so a form that lies behind a barrier isn't among them. It then tried 96 changes to the lowest. Another learned potential relaxed 144 more starts. DFT relaxed 4 of the proposed structures.", "known_errors": ["Against 9 binding energies of H, O and small molecules on Ru, Rh and Ir, derived from measurements, the mean absolute error was 0.33 eV (29% of the mean size) in rev-vdW-DF2, 0.49 (43%) in r²SCAN+rVV10, 0.33 (29%) in optB88-vdW and 0.29 (25%) in RPBE. In rev-vdW-DF2, all of them were too strong. RPBE's error is mostly that of NH₃ and two alkanes, which it binds too weakly or not at all. In rev-vdW-DF2, 7 differences between them of over 0.2 eV (0.61 on average) were 25% off, and 100% had the right sign. So rev-vdW-DF2 missed our pass mark (0.2 eV and 25%, with differences under 50% off and 85% right in sign). Trends between faces are barely tested. No measured case had a halogen, a precursor or a large ligand, or was on Mo or a compound.", "A random 75 early fragments were searched again, about three times as hard and from another seed. In rev-vdW-DF2 that found a state over 0.1 eV lower (3% of a mean formation energy) in 6 of them, by at most 0.8 eV. The larger ones among them had had about 50 to 65 starts on PET-MAD, where later ones have 112."], "adsorption_energy_eV": {"reaction": "SiBr3Cl(g) → SiBr3Cl*", "rev-vdW-DF2": -0.44, "r²SCAN+rVV10": -0.45, "optB88-vdW": -0.55, "RPBE": 0.23, "range": "0.78 eV, 187% of their mean size (0.11 eV without RPBE)", "signs": "differ, but only by RPBE's"}, "formation_energy_eV": {"reaction": "HCl(g) + SiH4(g) + 3 HBr(g) → SiBr3Cl* + 4 H2(g)", "rev-vdW-DF2": -3.46, "r²SCAN+rVV10": -3.62, "optB88-vdW": -3.68, "RPBE": -2.43, "range": "1.25 eV, 38% of their mean size (0.22 eV without RPBE)", "signs": "agree"}, "desorption": {"about": "Whole, by detailed balance with an ideal gas, assuming that every collision sticks with no barrier, on 15 sites a nm². It may react sooner. The adsorbate's atoms vibrate harmonically on a rigid slab, with imaginary modes and those under 50 cm⁻¹ raised to that, which understates the entropy of what is loosely bound.", "°C": [200, 300, 400], "rev-vdW-DF2_zero_point_change_on_adsorbing_eV": 0.02, "free_energy_of_adsorption_at_10_Pa_eV": {"rev-vdW-DF2": [0.87, 1.13, 1.39], "r²SCAN+rVV10": [0.87, 1.12, 1.38], "optB88-vdW": [0.76, 1.02, 1.27]}, "log10_rate_constant_per_s": {"rev-vdW-DF2": [13.0, 13.6, 14.0], "r²SCAN+rVV10": [12.9, 13.5, 13.9], "optB88-vdW": [11.7, 12.6, 13.1], "range": [1.3, 1.0, 0.9]}, "unbound_at_this_structure_or_too_weakly_bound_for_a_rate_in": ["RPBE"]}, "in_rev-vdW-DF2": {"bonded": "no bond to the slab", "bonds_to_the_slab_Å": "none, and the nearest contact is 3.72 Å", "own_bonds_Å": {"Cl1–Si2": 2.04, "Si2–Br3": 2.21, "Si2–Br4": 2.21, "Si2–Br5": 2.21}, "bader_charge_e": -0.03, "bader_charges_e": {"Cl1": -0.71, "Si2": 2.58, "Br3": -0.63, "Br4": -0.64, "Br5": -0.64}, "work_function_eV": {"clean": 4.95, "with_it": 4.87}, "largest_move_of_a_slab_atom_Å": 0.02, "wavenumbers_cm-1": "4 6 12 21 23 26 91 92 143 147 148 265 460 463 562", "structure_Å": "Cl1 0.00 0.00 5.98; Si2 -0.25 -0.29 3.97; Br3 -1.73 -1.91 3.65; Br4 1.68 -0.86 3.06; Br5 -0.99 1.58 3.04"}, "run_times": ["a search for a fragment's poses with the learned potential PET-MAD (95 atoms): 645 s on 16 vCPUs (Intel Xeon).", "relaxations with a learned potential, and not DFT (95 atoms): 16 s on one shared H100.", "rev-vdW-DF2 relaxation of a slab, 5 runs (90 to 95 atoms): 52 to 306 s each on 16 vCPUs (AMD EPYC, Intel Xeon).", "rev-vdW-DF2 single point on a slab, with a search for lower electronic states, 3 runs (90 to 95 atoms): 22 to 384 s each on 16 vCPUs (AMD EPYC).", "r²SCAN+rVV10 single point on a slab, with a search for lower electronic states, 2 runs (90 to 95 atoms): 124 to 142 s each on 16 vCPUs (AMD EPYC).", "optB88-vdW single point on a slab, with a search for lower electronic states, 2 runs (90 to 95 atoms): 68 to 96 s each on 16 vCPUs (Intel Xeon).", "RPBE single point on a slab, with a search for lower electronic states, 2 runs (90 to 95 atoms): 35 to 38 s each on 16 vCPUs (AMD EPYC).", "rev-vdW-DF2 force constants of an adsorbate by finite differences in the DFT code (95 atoms): 1,620 s on 16 vCPUs (Intel Xeon)."]}